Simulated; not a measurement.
{"formula": "CuCrF5", "space_group": "C2/m", "property": "electric field gradients and quadrupole couplings", "method": {"name": "r²SCAN+U (U = 3 eV on Cu and 1 eV on Cr)", "program": "dft", "known_error": "In our tests on 74 crystals, none a known magnet or with a U, 83 quadrupole couplings lay typically 10% from the measured ones, but small ones can be far off, and in four salts with nearly degenerate d orbitals Fe's Mössbauer splittings were mostly 1.6 to 3 times too large."}, "notes": ["The gradients are for atoms at rest. Vzz is the tensor's principal value of largest size. A coupling is the size of eQVzz/h, for the isotope's tabulated quadrupole moment Q (Stone, IAEA, INDC(NDS)-0833, 2021). A site's number counts its element's sites in the structure's order.", "The gradients are those of the magnetic state, whose order, uneven filling of the orbitals or slight distortion can give a site a gradient or an asymmetry that the structure's symmetry forbids. Where it makes a site's atoms differ, the largest is given. An NQR line leaves out the hyperfine field of that order, which would split it.", "The remaining notes are on the crystal's structure and ground state.", "In our tests on five chlorides and bromides, the gap in r²SCAN with a U was up to 1.5 eV too narrow. We have tested no fluoride, whose gap may be several eV too narrow.", "r²SCAN+U can choose the wrong magnetic order, or give one to a crystal that really has none.", "With a U, an order of the d orbitals can distort a crystal far more than it really does."], "caution": "Some of these results are doubtful; see the notes after them.", "structure": {"cell": {"a": 6.939, "b": 7.532, "c": 3.785, "beta": 114.61}, "sites": [["Cu", "2a", 0, 0, 0], ["Cr", "2b", 0, 0.5, 0], ["F", "2d", 0, 0.5, 0.5], ["F", "4g", 0, 0.248, 0], ["F", "4i", 0.1973, 0, 0.7626]], "relaxed_in": "r²SCAN+U (U = 3 eV on Cu and 1 eV on Cr)", "starting_structure": "a calculated one from the Alexandria database"}, "values": {"sites": {"Cu": {"Vzz_1e21_V_per_m2": -18.5, "asymmetry": 0.01, "Vzz_axis": "at 90° to its shortest bond (to F)", "isotope": "63Cu", "quadrupole_coupling_size_MHz": 98.5, "highest_NQR_line_MHz": 49.2}, "Cr": {"Vzz_1e21_V_per_m2": 1.09, "asymmetry": 0.24, "isotope": "53Cr", "quadrupole_coupling_size_MHz": 3.95, "highest_NQR_line_MHz": 2.0}, "F1": {"Vzz_1e21_V_per_m2": 14.0, "asymmetry": 0.15}, "F2": {"Vzz_1e21_V_per_m2": 16.1, "asymmetry": 0.09}, "F3": {"Vzz_1e21_V_per_m2": 10.6, "asymmetry": 0.89}}}, "ground_state": {"method": "r²SCAN+U", "program": "dft", "energy_above_hull_meV_per_atom": 39, "magnetic_order": "antiferromagnetic"}, "notes_on_the_results": {"notes": ["By Löwdin's projections, Cu's d orbitals hold 9.13 electrons, and dxy + dx²−y² − (dxz + dyz)/2 − dz² is −0.77, with z along the axis of Vzz. These counts move charge from anions to cations, so they compare only between sites with like neighbours, and to about 0.03 electron. A positive imbalance makes Vzz more positive, but uneven p orbitals, which aren't counted, often outweigh it.", "Where the asymmetry is near 1, Vzz's sign and axis say little.", "The remaining notes are on the crystal's structure and ground state.", "The crystal's relaxation began in space group Immm with 7 atoms in the primitive cell, and didn't keep that symmetry.", "The electrons with a U may settle in several states, and this is the lowest that a search found in this cell."]}, "run_times": {"this_property": ["r²SCAN+U single point with electric field gradients (14 atoms, 243 k-points, spin-polarised): 24 s on 16 vCPUs (Intel Xeon).", "r²SCAN+U single point (14 atoms, 243 k-points, spin-polarised): 25 s on 16 vCPUs (Intel Xeon).", "Together these used 13 vCPU-minutes."]}}